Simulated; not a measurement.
{"formula": "Sr3BiN", "space_group": "Pm-3m", "property": "self-trapping of a carrier as a small polaron", "of": {"carrier": "hole"}, "method": {"name": "r²SCAN+rVV10 supercell at one k-point, searched from several distortions in PBEsol, with the carrier's self-interaction avoided by taking its energy from an orbital of the distorted, neutral cell and its forces from a run with a twentieth of it", "program": "VASP 6.6.1, with our DFT code for the permittivities", "known_error": "In 34 cases in oxides and halides, of which only three were free holes, it agreed with measurement on whether a carrier traps itself."}, "notes": ["A starting distortion around a single atom was calculated for N and Bi, and for no other element.", "The values leave out spin–orbit coupling.", "The remaining notes are on the crystal's structure and ground state.", "The ground state's two gaps alone don't show whether spin–orbit coupling has inverted the bands.", "Without spin–orbit coupling, the gap in r²SCAN+rVV10 of a compound of Pb, Bi or Po can be far wider than the real one, as it is in PbTe and Bi₂Te₃.", "With spin–orbit coupling a gap in r²SCAN+rVV10 is usually too narrow, unless the bands are inverted, so it needn't be nearer the real one than the gap without."], "caution": "The crystal's structure or ground state is in some doubt; see the notes after the results.", "structure": {"cell": {"a": 5.199}, "sites": [["Sr", "3c", 0, 0.5, 0.5], ["Bi", "1a", 0, 0, 0], ["N", "1b", 0.5, 0.5, 0.5]], "relaxed_in": "r²SCAN+rVV10", "starting_structure": "a calculated one from the Materials Project"}, "values": {"trapping_energy_eV": 0.0}, "ground_state": {"method": "r²SCAN+rVV10", "program": "our DFT code", "energy_above_hull_meV_per_atom": 0, "magnetic_order": "none"}, "notes_on_the_results": {"notes": ["The supercell has 50 atoms, and its images lie 11.6 Å apart. In that cell, at one mean-value k-point, away from Γ, VASP relaxed two starting distortions with PBEsol, in which none bound the hole, and then the likeliest of them with r²SCAN+rVV10. In r²SCAN+rVV10, at that k-point, the undistorted cell's highest filled orbital is 69% on N, 19% on Sr and 12% on Bi, counting only what lies within spheres about the atoms.", "No self-trapped hole was found. From the likeliest starting structure it spread too far to count as localised in both functionals, even when the forces that it exerts on the atoms were artificially increased. So the trapping energy is given as 0. A large polaron, wider than the cell, isn't ruled out.", "The remaining notes are on the crystal's structure and ground state.", "Learned potentials relaxed some other structures of this formula and put them higher, and DFT didn't calculate them, so one may still be lower."]}, "run_times": {"this_property": ["Our DFT code, r²SCAN single point, 2 runs (5 atoms): 5 s (54 k-points) and 6 s (256 k-points) on 4 vCPUs (AMD EPYC).", "Our DFT code, r²SCAN single point with band energies, 2 runs (5 atoms, 256 k-points): 5 s (bands at 2 k-points) and 10 s (bands at 44 k-points) on 4 vCPUs (AMD EPYC).", "Our DFT code, r²SCAN DFPT Γ-point phonons, permittivity and Born charges with their ground state (5 atoms, 256 k-points, 2,048-point k-mesh for the density and further k-points of its own for the field's response): 26 s on 16 vCPUs (AMD EPYC).", "pydefect, finite-size charge corrections, 2 runs: 2 s each on 4 vCPUs (AMD EPYC)."]}}